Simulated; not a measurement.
{"formula": "SrPb2CdCl8", "space_group": "P2/m", "property": "refractive index and optical absorption", "method": {"name": "r²SCAN+rVV10 by independent particles, moved to HSE06's gap, without excitons, local fields, phonons or spin–orbit coupling", "program": "dft", "known_error": "In our tests on 54 crystals with direct gaps over 1.2 eV, it missed the refractive index measured below the gap by 3% on average, while Abbe numbers were about a quarter too high, and absorption near the edge was often only half the measured."}, "notes": ["If p, d or f levels of Pb form a band edge, spin–orbit coupling mixes them, which can brighten a weak or forbidden transition, though not one that parity forbids, and can shrink the spread between polarisations.", "The onsets share the error of HSE06's gap. In our tests on ten halides of Tl or Pb, HSE06 without spin–orbit coupling missed the measured gap by 0.3 eV on average, either way.", "In our tests on five halides of Tl or Pb, HSE06's gap with the coupling was 0.4 to 1.0 eV narrower than the measured one.", "Coordinates of k are in the reciprocal axes of the conventional cell.", "The remaining notes are on the crystal's structure and ground state.", "Without spin–orbit coupling, the gap in r²SCAN+rVV10 of a halide of Tl or Pb is typically about 10% too narrow.", "With spin–orbit coupling a gap in r²SCAN+rVV10 is usually too narrow, so it needn't be nearer the real one than the gap without."], "caution": "Some of these results are doubtful; see the notes after them.", "values": {"refractive_index_at_long_wavelengths": 1.89, "electronic_permittivity": 3.59, "refractive_index_at_589_nm": 1.95, "refractive_index_at_589_nm_by_polarisation": {"at 29° from c": 1.92, "at 29° from a": 1.95, "along b": 1.96}, "birefringence_at_long_wavelengths": 0.038, "birefringence_at_589_nm": 0.041, "abbe_number": 24, "onset_of_direct_absorption_at_1_per_μm_eV": 4.44, "onset_above_band_gap_eV": 0.21, "onset_of_direct_absorption_at_10_per_μm_eV": 4.88, "direct_absorption_at_589_nm_per_μm": 0, "efficiency_of_an_ideal_solar_cell_0.5_μm_thick_by_direct_absorption_percent": 0.0}, "structure": {"cell": {"a": 6.387, "b": 8.515, "c": 6.548, "beta": 90.05}, "sites": [["Sr", "1a", 0, 0, 0], ["Pb", "2l", 0.5, 0.2606, 0.5], ["Cd", "1b", 0, 0.5, 0], ["Cl", "2m", 0.2515, 0, 0.639], ["Cl", "2n", 0.2292, 0.5, 0.6647], ["Cl", "4o", 0.2383, 0.27, 0.1401]], "relaxed_in": "r²SCAN+rVV10", "starting_structure": "a calculated one from the Alexandria database"}, "ground_state": {"method": "r²SCAN+rVV10", "program": "dft", "energy_above_hull_meV_per_atom": 71, "magnetic_order": "none"}, "notes_on_the_results": {"notes": ["Every transition is moved up by 0.58 eV, which makes the least direct gap 4.32 eV, as in HSE06. The band gap in HSE06 is 4.23 eV, and without phonons nothing is absorbed between the two.", "The transition across r²SCAN+rVV10's least direct gap, at the zone-boundary point k = (0.5, 0, 0), is forbidden or nearly so: its Kane energy 2|p|²/m is under 0.01 eV. The first transition at that point whose mean Kane energy is 1 eV or more lies 0.57 eV higher.", "Some polarisation reaches 1 per μm at 4.43 eV, and at 4.75 eV all of them do, a spread of 0.32 eV. The first polarisation lies at 37° from c and the last at 25° from a, 78° apart.", "Up to 11 eV, the mean ε₂, smoothed by 0.1 eV, has a peak of 7.1 at 6.6 eV.", "Spin–orbit coupling, which is left out, narrows the least direct gap by 0.55 eV, and may move the onsets by as much."]}, "run_times": {"this_property": ["HSE06 single point with band energies (12 atoms, 16 k-points, bands at 7 k-points): 8 s on 16 vCPUs (AMD EPYC).", "r²SCAN+rVV10 single point with independent-particle optics (12 atoms, 54 k-points, 125 bands, k·p interpolation between the k-points): 92 s on 4 vCPUs (Intel Xeon).", "r²SCAN+rVV10 single point with independent-particle optics (12 atoms, 54 k-points, 1 k-point for the optics, 36 empty bands): 45 s on 4 vCPUs (Intel Xeon).", "Together these used 11 vCPU-minutes."]}}